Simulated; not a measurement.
{"formula": "Bi12SiO20", "space_group": "I23", "property": "point defect", "of": {"defect": "O vacancy", "site": ["O", "8c", 0.4061, 0.4061, 0.4061]}, "method": {"name": "DD-RSH-CAM supercell at one k-point, with the atoms held where r²SCAN left them after a search in PBEsol, and corrected for its size", "program": "VASP 6.6.1, with our DFT code for the band gap and the permittivities, and pydefect 0.10.1 for the correction", "known_error": "Seven anion vacancies' levels were 0.2 eV from measured ones on average."}, "notes": ["VASP then ran DD-RSH-CAM on four of the defect's structures and on the perfect cell, with the atoms held. Those are the states that were stable in r²SCAN or might become so, and the hybrid hasn't tested any other charge. The valence-band top is the perfect cell's highest level, moved by r²SCAN's step from its k-point to the true top, and the gap of 4.3 eV is DD-RSH-CAM's by our DFT code. These values leave out spin–orbit coupling, which narrows the ground state's gap by 0.35 eV. DD-RSH-CAM's share of exact exchange falls from 100% at short range to 18% at long range, which is the inverse of the crystal's electronic permittivity, and is half way between at 0.4 Å.", "Only the nearest neighbours are listed, so longer bonds may be left out.", "The remaining notes are on the crystal's structure and ground state.", "With spin–orbit coupling a gap in r²SCAN is usually too narrow, so it needn't be nearer the real one than the gap without."], "caution": "Some of these results are doubtful; see the notes after them.", "structure": {"cell": {"a": 10.147}, "sites": [["Bi", "24f", 0.0162, 0.1759, 0.3178], ["Si", "2a", 0, 0, 0], ["O", "8c", 0.1972, 0.1972, 0.1972], ["O", "8c", 0.4061, 0.4061, 0.4061], ["O", "24f", 0.0136, 0.3667, 0.7503]], "relaxed_in": "r²SCAN", "starting_structure": "a measured one from the Crystallography Open Database"}, "values": {"host_band_gap_eV": 4.27, "stable_charges": [2, 1, 0], "further_charges_may_be_stable": true, "transition_levels": [{"charges": "+2/+1", "above_valence_band_eV": 3.89, "below_conduction_band_eV": 0.38}, {"charges": "+1/0", "above_valence_band_eV": 4.04, "below_conduction_band_eV": 0.23}]}, "ground_state": {"method": "r²SCAN", "program": "our DFT code", "energy_above_hull_meV_per_atom": 0, "magnetic_order": "none"}, "notes_on_the_results": {"notes": ["Charges from +2 to 0 were calculated, in a supercell of 66 atoms whose images lie 10.1 Å apart. There, at one mean-value k-point, away from Γ, VASP relaxed eight defect structures with PBEsol, and then, with r²SCAN, the best at each charge that the defect held. A relaxation stops, often at its first step in the second functional, once it is predicted to gain under 4 meV more in the first or 8 meV in the second, and that gain is counted. One that runs out of steps may have up to 50 meV left. The size correction (after Kumagai and Oba) uses a static permittivity of 42. Of three sites it is on the one that is lowest at a charge of +2, by 0.10 and 0.26 eV in PBEsol. Its other charges were started only there, and on another site its levels may differ.", "As the Fermi level rises through the gap, the defect's charge seems to go from +2 to +1, then 0. (+2/+1) lies 3.89 eV above the valence-band top and 0.38 eV below the conduction-band bottom. (+1/0) lies 4.04 eV above the valence-band top and 0.23 eV below the conduction-band bottom. No negative state was found to be stable in the gap.", "Counting from the valence-band top, the study from r²SCAN's energies, in HSE06's gap of 3.6 eV, has (+2/+1) at 3.22 eV; (+1/0) unsettled at 3.34 eV. That puts (+2/+1) 0.39 eV below HSE06's conduction-band bottom. That study's energy at a charge of +1 isn't plain r²SCAN's, whose self-interaction tends to spread a carrier. The trapped electron's energy is taken from its orbital, as calculated in the same structure without that carrier. Not all of that study's levels are settled.", "At a charge of +2, one O atom nearby moves 1.0 Å towards the site, and then has 1 Si at 1.70 Å. At a charge of +1, with one unpaired electron and 52% of the atoms' spin on one Bi, one O atom nearby moves 1.0 Å towards the site, and then has 1 Si at 1.70 Å and 1 Bi at 2.45 Å. At a charge of 0, its nearest Si (at first 1.65 Å away) moves about 0.1 Å inwards.", "At a charge of 0, DD-RSH-CAM leaves a force of 0.8 eV/Å, net of any in the perfect cell, on an atom, so that state might gain up to some tenths of an eV by relaxing. With self-interaction taken out, the study in r²SCAN traps an electron 0.39 eV from the conduction-band bottom, at a charge of +1. Methods can differ by half an eV or more on such a carrier, even on one structure.", "No run was made at a negative charge, since the search stops where PBEsol shows no level of the defect's own for more electrons, so such a state isn't ruled out.", "The study in r²SCAN has these doubts, which the hybrid hasn't tested. A separate search, for the crystal's neutral vacancies, which our DFT code relaxed from a learned potential's guesses, found this defect lower, with a formation energy at the valence-band top of 1.11 eV at a charge of 0, though perhaps on another site. So a stable charge or a level may be missing or wrong here.", "The charge +1 is stable by only 0.07 eV, which is within this method's error, so it may not be stable at all. In our tests on nine oxides of Zn, Cd or main-group metals, DD-RSH-CAM's gap was always wider than the measured one, by 0.7 eV on average. So this gap may be too wide, and levels may lie nearer one edge or both than is given.", "The remaining notes are on the crystal's structure and ground state.", "The ground state's band edges weren't searched for again with spin–orbit coupling, so its gap with that may be too wide.", "Without spin–orbit coupling, a wide gap in r²SCAN of an oxide of Bi is typically within about 10% of the measured edge of absorption."]}, "run_times": {"this_property": ["Our DFT code, r²SCAN DFPT permittivity and Born charges with their ground state (33 atoms, 3×3×3 k-mesh, further k-points of its own for the field's response): 54 s on 16 vCPUs (AMD EPYC).", "Our DFT code, RPA@r²SCAN dielectric matrix at one q-point with its ground state (33 atoms, 1 k-point, 2,179 empty bands, 100 eV screening cutoff): 66 s on 16 vCPUs (AMD EPYC).", "Our DFT code, DD-RSH-CAM single point (33 atoms, 3×3×3 k-mesh): 83 s on 16 vCPUs (AMD EPYC).", "Our DFT code, DD-RSH-CAM's screened stand-in single point with band energies (33 atoms, 3×3×3 k-mesh, bands at 2 k-points): 2.9 min on 16 vCPUs (AMD EPYC).", "Our DFT code, r²SCAN single point (33 atoms, 5×5×5 k-mesh): 23 s on 16 vCPUs (AMD EPYC).", "Our DFT code, HSE06 single point with band energies (33 atoms, 3×3×3 k-mesh, bands at 2 k-points): 2.2 min on 16 vCPUs (AMD EPYC).", "Our DFT code, r²SCAN single point with band energies (33 atoms, 32 k-points, bands at 4 k-points): 27 s on 4 vCPUs (AMD EPYC).", "Our DFT code, r²SCAN DFPT Γ-point phonons, permittivity and Born charges with their ground state (33 atoms, 3×3×3 k-mesh, further k-points of its own for the field's response): 2.7 min on 16 vCPUs (AMD EPYC).", "pydefect, finite-size charge corrections, 15 runs: 2 to 7 s each on 4 vCPUs, summing to 48 s.", "Its runs, timed or not, include those on the perfect crystal, and the semilocal search for the defect's structures."]}}